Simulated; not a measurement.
{"compound": "In2(C8H5F3NO)2(OtBu)4", "formula": "C32H46F6In2N2O6", "g_per_mol": 898.4, "ligands_with_charges_guessed_from_their_bond_lengths": {"C8H5F3NO": "[O-]C(=Cc1ccccn1)C(F)(F)F, bound by 1 N and 1 O in the start", "OtBu": "CC(C)(C)[O-], bound 2 by 1 O, 2 by 1 O to 2 metal atoms in the start"}, "crystal": "This packing is hypothetical. The start is the measured structure of Al2(C8H5F3NO)2(OtBu)4 (at 293 K, Czympiel et al., 2015, doi:10.1021/ic502549m; COD 4341945), with its Al replaced by In. A real crystal of the compound, if there is one, may pack or join in another way, which would probably make it less volatile. As it's used here, it's in P2_1/c and is made of molecules, with 4 C32H46F6In2N2O6 in a primitive cell.", "method": "Plane-wave PAW DFT in VASP 6.6.1, at 520 eV, without spin–orbit coupling. rev-vdW-DF2 relaxed the crystal, with its cell and in its starting symmetry unless a mode at Γ proved clearly unstable, and the free molecule. r²SCAN-D4, r²SCAN+rVV10 and, in all but the dearest crystals, PBE0-D4 are single points on those structures. The compound is taken to stay this crystal and to evaporate whole: melting, other crystal forms, the loss of a ligand and decomposition weren't calculated, so a value doesn't show that it can be sublimed. Each molecule is in a cube that keeps it over 9 Å from its images, with a dipole correction. The crystal's k-mesh is 2×1×1 for its energies, in a primitive cell of 10.7×16.9×20.9 Å, and repeats over at least 10.5 Å for its relaxation. PBE0's exact exchange is cut off at 7 Å in both phases. No larger or smaller molecule was tried in the vapour. Its vibrations weren't calculated, so it has no vapour pressure, and the crystal's stability is untested.", "known_errors": ["In a check against measurements, rev-vdW-DF2 met our marks for enthalpies and temperatures, but missed our mark for changes between like compounds. They're mostly halides, carbonyls, cyclopentadienyls and β-diketonates, with no amide or alkoxide. Some vibrations, single points and gases' shapes were redone after its first scores.", "On 69 measured crystals the enthalpy's mean error was 13% in rev-vdW-DF2, 13% in r²SCAN-D4, 19% in r²SCAN+rVV10 and 11% in PBE0-D4, with biases of +8%, +3%, +17% and +3%. Part of that is the measurements', as two of one compound differ by 13% on average, in the 39 that have several. In rev-vdW-DF2 the change between 92 like pairs was off by 14 kJ/mol (81% of its mean size), with the right sign in 40 of the 53 changes of 10 kJ/mol or more.", "On 29, the kelvins at which a measured pressure is reached were off by 8%, 12%, 8% and 12%, in that order of methods, and the pressures by a mean 1.0, 1.6, 1.0 and 1.7 powers of ten. For the 16 metal-organics, hypothetical packings included, log10 of the calculated pressure over the measured one averaged +1.2, +1.9, +0.1 and +2.4, and 9 M(acac)3's entropies of sublimation were 12 to 20% too high, which r²SCAN+rVV10's high enthalpies offset.", "Hypothetical packings were off by 24% in 25 enthalpies and 15% in 6 temperatures, in rev-vdW-DF2. The worst temperature, ZrBr4's, was off by -44%.", "A second DFT program, our DFT code, repeated 44 early crystals' static energies on the same structures. It differed by a mean 1.5% in r²SCAN+rVV10, but was always lower in rev-vdW-DF2: by 4 to 7% for compounds with carbon, and by up to 18% for halides.", "In small crystals, 680 eV (six tested) or finer grids (five) moved the static energies by 0.6% at most. Another 3 Å on the least vacuum and the mesh's least repeat (eleven) moved them by up to 0.3%, or 2% in SbI3. A larger cell for the vibrations moved six crystals' entropies by up to 1.6%, and their lowest optical modes by up to 7%, but in 39 whose first cell had forces of over 0.04 eV/Å it moved the entropy by up to 6%, and in 17 of those a low mode by 10 to 58%. ", "For a random 30 early molecules of over 35 atoms, a longer search of the gas's shapes, from another seed, gained at most 0.6 kJ/mol (0.3% of the static energy). "], "spin": {"net_unpaired_electrons": "0", "about": "No other spin of the crystal's own molecule was calculated."}, "sublimation": [{"change": "In2(C8H5F3NO)2(OtBu)4, crystal → In2(C8H5F3NO)2(OtBu)4, gas", "static_energy_kJ_per_mol": {"rev-vdW-DF2": 168.6, "r²SCAN-D4": 151.4, "r²SCAN+rVV10": 179.4, "PBE0-D4": 143.0, "range": "36.4 kJ/mol, 23% of their mean size"}, "enthalpy_at_298_K_kJ_per_mol_guessed_as_2RT_less": {"rev-vdW-DF2": 163.7, "r²SCAN-D4": 146.5, "r²SCAN+rVV10": 174.5, "PBE0-D4": 138.1, "range": "36.4 kJ/mol, 23% of their mean size"}}], "parts_of_the_first_static_energy_kJ_per_mol": {"parting_the_rigid_molecules_in_rev-vdW-DF2": 180.2, "their_relaxing_in_the_gas_in_rev-vdW-DF2": -11.6, "the_D4_term_of_r²SCAN-D4": 105.8, "the_D4_term_of_PBE0-D4": 160.4}, "in_rev-vdW-DF2": {"mean_bonds_Å": {"relaxed_crystal": {"In–O": 2.125, "In–N": 2.284}, "gas": {"In–O": 2.13, "In–N": 2.271}}, "crystal": {"density_g_per_cm3": 1.578, "short_contacts_between_molecules_Å": {"C···H": 2.56, "C···C": 3.28, "H···H": 2.17}, "space_group": "P2_1/c", "hall_symbol": "-P 2ybc", "cell_Å_and_degrees": [10.713, 20.905, 19.628, 90.0, 120.673, 90.0], "fractional_sites": "In 0.9794 0.6328 0.3343; In 0.8253 0.7681 0.3541; F 0.6775 0.9654 0.1970; F 0.4834 0.9769 0.2067; F 0.7003 0.9856 0.3126; F 0.6818 0.9522 0.4854; F 0.5353 0.8767 0.4080; F 0.6657 0.8609 0.5359; O 0.8197 0.5796 0.2483; O 0.1882 0.6426 0.4226; O 0.7605 0.8591 0.2932; O 0.7560 0.8002 0.4342; O 0.8797 0.6705 0.3971; O 0.9193 0.7279 0.2882; N 0.5931 0.7368 0.2684; N 0.0373 0.8189 0.4416; C 0.3101 0.6900 0.1846; C 0.2865 0.8946 0.5161; C 0.4280 0.6479 0.2144; C 0.2873 0.8366 0.4807; C 0.3363 0.7550 0.1960; C 0.1618 0.9129 0.5156; C 0.5006 0.8472 0.2360; C 0.9108 0.8935 0.4831; C 0.5665 0.6733 0.2568; C 0.1604 0.8008 0.4439; C 0.4798 0.7790 0.2357; C 0.0361 0.8741 0.4791; C 0.6273 0.8797 0.2597; C 0.7883 0.8583 0.4621; C 0.6203 0.9515 0.2437; C 0.6688 0.8875 0.4728; C 0.9394 0.5098 0.1988; C 0.8604 0.4682 0.2914; C 0.6740 0.5021 0.1539; C 0.2901 0.5351 0.4458; C 0.3364 0.6156 0.3654; C 0.4396 0.6331 0.5114; C 0.9356 0.5725 0.4713; C 0.7601 0.6503 0.4721; C 0.0279 0.6774 0.5400; C 0.9736 0.8153 0.2268; C 0.7366 0.7554 0.1518; C 0.9705 0.7014 0.1856; C 0.8264 0.5153 0.2243; C 0.3116 0.6061 0.4349; C 0.9006 0.6433 0.4704; C 0.8989 0.7503 0.2128; H 0.1989 0.6718 0.1520; H 0.3833 0.9248 0.5446; H 0.4135 0.5963 0.2060; H 0.3839 0.8196 0.4810; H 0.2470 0.7891 0.1728; H 0.1594 0.9570 0.5446; H 0.4011 0.8754 0.2094; H 0.9175 0.9409 0.5079; H 0.6614 0.6422 0.2828; H 0.1559 0.7555 0.4150; H 0.9428 0.4611 0.1782; H 0.0492 0.5207 0.2487; H 0.9140 0.5435 0.1502; H 0.7825 0.4746 0.3118; H 0.9712 0.4759 0.3421; H 0.8536 0.4184 0.2714; H 0.6457 0.5383 0.1077; H 0.5937 0.5039 0.1731; H 0.6688 0.4545 0.1286; H 0.1940 0.5160 0.3923; H 0.2750 0.5286 0.4969; H 0.3839 0.5063 0.4555; H 0.2424 0.5979 0.3097; H 0.3516 0.6668 0.3582; H 0.4326 0.5892 0.3742; H 0.4552 0.6841 0.5036; H 0.5410 0.6074 0.5279; H 0.4181 0.6288 0.5605; H 0.8476 0.5479 0.4191; H 0.9481 0.5494 0.5248; H 0.0389 0.5663 0.4724; H 0.7292 0.7008 0.4694; H 0.7739 0.6292 0.5271; H 0.6711 0.6247 0.4216; H 0.1249 0.6741 0.5344; H 0.0519 0.6550 0.5963; H 0.0023 0.7283 0.5414; H 0.9567 0.8345 0.1704; H 0.0913 0.8107 0.2686; H 0.9281 0.8499 0.2507; H 0.7202 0.7668 0.0930; H 0.6856 0.7934 0.1681; H 0.6823 0.7096 0.1476; H 0.9167 0.6545 0.1754; H 0.0869 0.6968 0.2304; H 0.9610 0.7164 0.1293"}, "gas": {"In2(C8H5F3NO)2(OtBu)4": {"search": "The learned potential OrbMol-v2 relaxed 40 shaken starts, with any groups turned, and no other isomer tried. DFT relaxed the shape that it has in the crystal's start, and the potential's lowest. The second ended lower, by 1.3 kJ/mol.", "ligand_atoms_at_bonding_distance": "In has 4 O; In has 2 N and 4 O", "dipole_D": 5.47, "structure_Å": "In -1.852 -1.888 -0.715; In 0.405 0.504 0.191; F 5.283 0.215 0.334; F 5.571 2.283 -0.344; F 4.660 1.886 1.613; F 1.961 4.689 3.213; F 1.969 4.685 1.018; F 0.094 5.024 2.107; O -2.836 -2.485 -2.381; O -2.126 -3.021 0.947; O 2.556 0.547 0.335; O 0.259 2.487 1.009; O -1.762 0.160 -0.078; O 0.244 -1.477 -0.711; N 0.669 1.603 -1.784; N 0.531 -0.186 2.347; C 0.659 3.181 -4.081; C 1.136 -1.287 4.831; C -0.492 2.476 -3.705; C 0.459 -2.046 3.868; C 1.794 3.080 -3.300; C 1.466 0.025 4.544; C 3.030 2.185 -1.383; C 1.391 2.000 3.092; C -0.435 1.715 -2.551; C 0.194 -1.459 2.642; C 1.810 2.272 -2.136; C 1.130 0.600 3.296; C 3.309 1.398 -0.294; C 0.951 2.800 2.069; C 4.711 1.456 0.318; C 1.252 4.298 2.115; C -3.686 -0.485 -3.490; C -1.512 -1.531 -4.202; C -3.676 -2.752 -4.568; C -4.430 -3.784 0.676; C -2.505 -5.221 -0.048; C -2.860 -4.737 2.396; C -2.600 0.892 2.109; C -4.152 0.100 0.319; C -2.931 2.281 0.031; C 2.226 -2.694 0.023; C 2.090 -1.665 -2.279; C 0.664 -3.650 -1.682; C -2.912 -1.799 -3.641; C -2.980 -4.181 0.973; C -2.859 0.864 0.602; C 1.315 -2.368 -1.163; H 0.662 3.806 -4.976; H 1.392 -1.718 5.801; H -1.415 2.522 -4.284; H 0.150 -3.075 4.052; H 2.705 3.619 -3.566; H 1.973 0.649 5.282; H 3.840 2.816 -1.744; H 1.952 2.488 3.886; H -1.308 1.170 -2.186; H -0.322 -2.028 1.864; H -3.802 0.027 -4.460; H -3.160 0.199 -2.805; H -4.688 -0.682 -3.079; H -0.973 -2.478 -4.354; H -0.926 -0.906 -3.506; H -1.559 -1.002 -5.168; H -4.674 -2.960 -4.154; H -3.133 -3.705 -4.656; H -3.793 -2.318 -5.574; H -4.779 -3.039 1.408; H -5.101 -4.657 0.728; H -4.513 -3.357 -0.338; H -2.565 -4.814 -1.072; H -1.464 -5.513 0.161; H -3.130 -6.129 -0.011; H -1.814 -5.012 2.604; H -3.490 -5.631 2.528; H -3.172 -3.974 3.125; H -2.478 -0.132 2.496; H -3.454 1.358 2.626; H -1.700 1.477 2.347; H -4.341 0.023 -0.762; H -5.010 0.618 0.775; H -4.107 -0.911 0.755; H -1.978 2.810 0.176; H -3.722 2.854 0.540; H -3.171 2.255 -1.044; H 3.042 -3.359 -0.302; H 1.657 -3.209 0.812; H 2.676 -1.781 0.439; H 2.882 -2.324 -2.668; H 2.568 -0.747 -1.907; H 1.418 -1.403 -3.110; H -0.031 -3.440 -2.510; H 0.115 -4.156 -0.872; H 1.431 -4.348 -2.053"}}}, "run_times": ["r²SCAN single point on a molecule, to choose its spin, in VASP (94 atoms): 128 s on 32 vCPUs (Intel Xeon).", "rev-vdW-DF2 relaxation of a crystal and its cell in VASP, 2 runs (376 atoms): 3,874 to 10,839 s each on 32 vCPUs (Intel Xeon).", "single points on a crystal, up to r²SCAN+rVV10, in VASP (376 atoms): 2,060 s on 32 vCPUs (AMD EPYC).", "single points on a crystal, up to PBE0, in VASP (376 atoms): 13,301 s on 32 vCPUs (AMD EPYC).", "rev-vdW-DF2 single point on a molecule in its crystal's shape, in VASP (94 atoms): 275 s on 32 vCPUs (AMD EPYC).", "a search of a molecule's shapes, with the learned potential OrbMol-v2 (94 atoms): 293 s on 8 vCPUs (Intel Xeon).", "rev-vdW-DF2 relaxation of a molecule in VASP, 2 runs (94 atoms): 2,047 to 4,275 s each on 32 vCPUs (AMD EPYC).", "single points on a molecule, up to r²SCAN+rVV10, in VASP (94 atoms): 1,545 s on 32 vCPUs (AMD EPYC).", "single points on a molecule, up to PBE0, in VASP (94 atoms): 2,976 s on 32 vCPUs (AMD EPYC)."]}